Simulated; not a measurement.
{"formula": "Cu8SiSe6", "space_group": "Pmn2_1", "property": "point defect", "of": {"defect": "F on Se's site", "site": ["Se", "2a", 0, 0.5035, 0.6096]}, "method": {"name": "HSE06 supercell at one k-point, with the atoms held where r²SCAN left them after a search in PBEsol, and corrected for its size", "program": "VASP 6.6.1, with our DFT code for the band gap and the permittivities, and pydefect 0.10.1 for the correction"}, "notes": ["Only the nearest neighbours are listed, so longer bonds may be left out.", "A shallow level's depth isn't the hybrid's own, since the model takes its mass and permittivity from the study in r²SCAN.", "The remaining notes are on the crystal's structure and ground state.", "r²SCAN puts Cu's and Ag's filled d levels too high, so such a compound's gap is typically 0.6 to 1.1 eV too narrow, and can close."], "caution": "Some of these results are doubtful; see the notes after them.", "values": {"host_band_gap_eV": 1.29, "stable_charges": [1, 0], "transition_levels": [{"charges": "+1/0", "above_valence_band_eV": 1.29, "below_conduction_band_eV": 0.0, "kind": "shallow donor"}]}, "structure": {"cell": {"a": 7.23, "b": 7.201, "c": 10.213}, "sites": [["Cu", "2a", 0, 0.0866, 0], ["Cu", "2a", 0, 0.2516, 0.442], ["Cu", "4b", 0.2176, 0.601, 0.8134], ["Cu", "4b", 0.1886, 0.6492, 0.1274], ["Cu", "4b", 0.1868, 0.0032, 0.2069], ["Si", "2a", 0, 0.7547, 0.4762], ["Se", "2a", 0, 0.2838, 0.207], ["Se", "2a", 0, 0.5035, 0.6096], ["Se", "2a", 0, 0.7589, 0.9555], ["Se", "2a", 0, 1.0077, 0.6029], ["Se", "4b", 0.2396, 0.2519, 0.8557]], "relaxed_in": "r²SCAN", "starting_structure": "a measured one from the Crystallography Open Database"}, "ground_state": {"method": "r²SCAN", "program": "our DFT code", "energy_above_hull_meV_per_atom": 74, "magnetic_order": "none"}, "notes_on_the_results": {"notes": ["By its imaginary polar vibration the perfect crystal would distort at 0 K, and these numbers are for the undistorted form.", "Charges from +1 to −1 were calculated, in a supercell of 60 atoms whose images lie 10.2 Å apart. There, at one mean-value k-point, away from Γ, VASP relaxed 13 defect structures with PBEsol, and then, with r²SCAN, the best at each charge that the defect held. A relaxation stops, often at its first step in the second functional, once it is predicted to gain under 4 meV more in the first or 8 meV in the second, and that gain is counted. One that runs out of steps may have up to 50 meV left. The size correction (after Kumagai and Oba) uses a static permittivity taken as 16.4 to 18.5 by axis. In our DFT code's perturbation theory with r²SCAN a polar vibration is imaginary, at 25i cm⁻¹, so the crystal has no static permittivity of its own, and that vibration is taken as real and very soft. Of two sites it is on the one that is lowest at a charge of +1, by 0.42 eV in PBEsol. Its other charges were started only there, and on another site its levels may differ. Of the five sites that Se has, only three were calculated.", "VASP then ran HSE06 on two of the defect's structures and on the perfect cell, with the atoms held. Those are the states that were stable in r²SCAN or might become so, and the hybrid hasn't tested any other charge. The valence-band top is the perfect cell's highest level, moved by r²SCAN's step from its k-point to the true top, and the gap of 1.3 eV is HSE06's by our DFT code.", "As the Fermi level rises through the gap, the defect's charge goes from +1 to 0. (+1/0) is shallow: no deeper state of its electron was found, and a hydrogen-like model with a calculated band mass of 0.19 free-electron masses binds it by under 0.01 eV. No negative state was found to be stable in the gap (though −1 misses by under 0.01 eV).", "Counting from the valence-band top, the study from r²SCAN's energies, in the same gap, has (+1/−1) at 1.15 eV.", "At a charge of +1, it has 1 Si at 1.62 Å, where Se had 1 Si at 2.26 Å and 5 Cu at 2.49 to 2.70 Å (of which 5 Cu are now 3.30 to 3.50 Å away), and lies 0.5 Å off the site, and 4 Cu atoms have moved 0.6 to 0.7 Å away from the defect's site.", "It didn't settle on every site, so a lower one may have been missed."], "on_the_method": {"known_error": "Twenty donors' levels were 0.13 eV from measured ones on average, but the eight deeper than 0.1 eV were 0.3 off and the worst 1.2."}}, "run_times": {"this_property": ["Our DFT code, r²SCAN single point (30 atoms, 24 k-points): 47 s on 4 vCPUs (AMD EPYC).", "Our DFT code, HSE06 single point with band energies (30 atoms, 36 k-points, bands at 2 k-points): 11 min on 32 vCPUs (AMD EPYC).", "Our DFT code, r²SCAN single point with band energies (30 atoms, 32 k-points, bands at 4 k-points): 61 s on 4 vCPUs (AMD EPYC).", "Our DFT code, r²SCAN DFPT Γ-point phonons, permittivity and Born charges with their ground state (30 atoms, 72 k-points, further k-points of its own for the field's response): 12 min on 16 vCPUs (AMD EPYC).", "Our DFT code, r²SCAN DFPT Γ-point phonons with their ground state (30 atoms, 280 k-points): 26 min on 16 vCPUs (AMD EPYC).", "pydefect, finite-size charge corrections, 14 runs: 2 to 3 s each on 4 vCPUs, summing to 30 s.", "Its runs, timed or not, include those on the perfect crystal, and the semilocal search for the defect's structures."]}}